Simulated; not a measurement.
{"formula": "TlSr2RuO6", "space_group": "C2/m", "property": "effective masses", "method": {"name": "r²SCAN without spin–orbit coupling or phonons, as the bare bands' conductivity masses, averaged over each edge's carriers at 300 K", "program": "The DFT code and BoltzTraP2 26.3.1", "known_error": "We have no test on magnets, whose masses depend strongly on the functional."}, "notes": ["A carrier's mass is the harmonic mean over directions.", "The distance to the next band is the least at one k-point, among the states within 0.1 eV of the edge.", "The masses are averaged over magnetic domains.", "Spin–orbit coupling on its heavy atoms can change the masses markedly.", "The moments are held in their order, which a real crystal may have lost at 300 K. Another order, even of nearly the same energy, can halve or double a heavy mass.", "The remaining notes are on the crystal's structure and ground state.", "The magnetic orders were compared without spin–orbit coupling, which is strong on Ru, and can change which is lowest.", "r²SCAN can choose the wrong magnetic order, or give one to a crystal that really has none."], "caution": "Some of these results are doubtful; see the notes after them.", "values": {"electron_mass_mₑ": 0.54, "electron_masses_by_direction_mₑ": {"at 13° from a": 0.45, "along b": 0.54, "at 13° from the normal to the ab plane": 0.65}, "electron_density_of_states_mass_mₑ": 0.54, "effective_density_of_conduction_states_at_300_K_per_cm3": 9.9e+18, "distance_to_the_next_conduction_band_of_its_spin_eV": 0.52, "hole_mass_mₑ": 2.5, "hole_masses_by_direction_mₑ": {"at 8° from the normal to the ab plane": 2.0, "along b": 2.2, "at 8° from a": 4.0}, "hole_density_of_states_mass_mₑ": 2.4, "effective_density_of_valence_states_at_300_K_per_cm3": 9.1e+19, "distance_to_the_next_valence_band_of_its_spin_eV": 0.16}, "structure": {"cell": {"a": 9.894, "b": 5.728, "c": 5.855, "beta": 124.71}, "sites": [["Tl", "2a", 0, 0, 0], ["Sr", "4i", 0.2465, 0, 0.7347], ["Ru", "2d", 0, 0.5, 0.5], ["O", "4i", 0.2701, 0, 0.1796], ["O", "8j", 0.0526, 0.2622, 0.3228]], "relaxed_in": "r²SCAN", "starting_structure": "a calculated one, made by putting other elements into a structure from the Materials Project or the Crystallography Open Database and relaxing it with the learned potential PET-OMat"}, "ground_state": {"method": "r²SCAN", "program": "dft", "energy_above_hull_meV_per_atom": 16, "magnetic_order": "antiferromagnetic"}, "notes_on_the_results": {"notes": ["The gap of these bands, 0.73 eV, is well under HSE06's, 1.78, so their edges may be other states than the real ones, or have other shapes.", "The magnetic cell is twice as large as the crystal's primitive cell. That folds the bands, so the next band can be the same one, brought from another wavevector.", "The remaining notes are on the crystal's structure and ground state.", "In its magnetic order, a distortion shifts atoms by up to 0.01 Å, which is averaged out in the structure that is given.", "Without a U, the gap in r²SCAN of a compound with moments on an open d shell can be several times too narrow."]}, "run_times": {"this_property": ["r²SCAN single point with band energies, 5 runs (20 atoms, 150 k-points, spin-polarised): from 42 s (bands at 297 k-points) to 2.1 min (bands at 320 k-points) on 16 vCPUs, summing to 6.3 min.", "BoltzTraP2, band interpolation and Boltzmann transport (20 atoms, 8 bands, 617 irreducible k-points): 9 s on 4 vCPUs (Intel Xeon).", "Together these used 1.7 vCPU-hours."]}}